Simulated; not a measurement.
{"formula": "Y2Pd12Ga7", "space_group": "P-3", "property": "relaxed structure and formation energy", "method": {"name": "r²SCAN", "program": "dft", "known_error": "On alloys and other crystals with few anions or none in our tests, it missed measured formation enthalpies by 0.05 eV per atom and volumes by 1.5% on average. Its competing phases and elements may have used any of our builds. Put on one zero, their energies agreed within 0.13 meV per atom in nine of ten, but about one magnetic run in fifty ended in another state."}, "notes": ["A learned potential took the relaxation's first steps, and DFT finished it. No distortion of lower symmetry was looked for, except any that an order of spins or orbitals brings, so the crystal may be unstable against one.", "The hull is built from a list of measured and predicted phases of these elements, in the same method. Most of those were relaxed by a learned potential and then loosely by DFT, which in a few left the potential's cell as it was.", "In our tests the cohesive energies of 22 transition metals missed by 0.4 eV per atom on average, and a compound carries its elements' errors in proportion.", "The states at the Fermi level are averaged over about 0.1 eV.", "A label such as Pd1 counts that element's sites, in the structure's order.", "The formation energy is relative to hcp Y (ferromagnetic in r²SCAN, unlike the real metal; the moments lower that metal by about 40 meV per Y atom), fcc Pd (ferromagnetic in r²SCAN, unlike the real metal; the moments lower that metal by about 10 meV per Pd atom) and α-Ga.", "Our list of phases has no other structure of this formula, so none was compared."], "structure": {"cell": {"a": 10.173, "c": 3.874}, "sites": [["Y", "2d", "1/3", "2/3", 0.2552], ["Pd", "6g", 0.0646, 0.4444, 0.7492], ["Pd", "6g", 0.1168, 0.2596, 0.2548], ["Ga", "1a", 0, 0, 0], ["Ga", "6g", 0.1146, 0.7115, 0.7538]], "relaxed_in": "r²SCAN", "before_relaxation": {"source": "a calculated one from the Alexandria database", "space_group": "P-3", "cell": {"a": 10.29, "c": 3.885}, "sites": [["Y", "2d", "1/3", "2/3", 0.2567], ["Pd", "6g", 0.0652, 0.4449, 0.7493], ["Pd", "6g", 0.1167, 0.26, 0.2553], ["Ga", "1a", 0, 0, 0], ["Ga", "6g", 0.1151, 0.7111, 0.7538]]}}, "values": {"formation_energy_eV_per_atom": -0.745, "energy_above_hull_meV_per_atom": 38, "cohesive_energy_eV_per_atom": 4.43, "band_gap_eV": 0.0, "states_at_fermi_level_per_eV_per_atom": 0.44, "unenhanced_sommerfeld_coefficient_mJ_per_K2_per_mol_of_atoms": 1.04, "density_g_per_cm3": 9.29, "volume_Å3_per_atom": 16.53, "magnetic_order": "none", "dimensions_of_bonding": 3, "is_polar": false, "nearest_neighbours_Å": {"Pd–Ga": 2.49, "Y–Ga": 3.15}, "neighbours": {"Y": "6 Ga at 3.15 Å and 12 Pd (6 at 3.17 to 3.20 and 6 at 3.59 to 3.62 Å)", "Pd1": "4 Ga at 2.50 to 2.60 Å, 5 Pd at 2.87 to 2.94 Å and 3 Y (1 at 3.17, 1 at 3.20 and 1 at 3.62 Å)", "Pd2": "4 Ga at 2.49 to 2.53 Å, 7 Pd at 2.91 to 3.02 Å and 1 Y at 3.59 Å", "Ga1": "6 Pd at 2.49 Å", "Ga2": "7 Pd at 2.50 to 2.60 Å and 2 Y at 3.15 Å"}, "shortest_distances_of_other_pairs_Å": {"Ga–Ga": 3.78, "Y–Y": 3.87}, "lowest_mixture_of_other_formulas": [{"formula": "YPd6Ga4", "space_group": "P-6m2", "share_of_atoms": 0.815, "formation_energy_eV_per_atom": -0.785, "structure_is_from": "Alexandria"}, {"formula": "Pd2Ga", "space_group": "Pnma", "share_of_atoms": 0.095, "formation_energy_eV_per_atom": -0.645, "structure_is_from": "the Materials Project"}, {"formula": "Y4Pd12Ga", "space_group": "Im-3m", "share_of_atoms": 0.09, "formation_energy_eV_per_atom": -0.91, "structure_is_from": "Alexandria"}], "energy_above_that_mixture_meV_per_atom": 38}, "notes_on_the_results": {"notes": ["The relaxed crystal is itself among the listed phases, one from Alexandria.", "No lower state came from starting with parallel spins."]}, "run_times": {"relaxation_and_ground_state": ["The learned potential PET-MAD, first guess at the structure, which DFT may not use (21 atoms): 11 s on 4 vCPUs (Intel Xeon).", "r²SCAN single point, 5 runs (21 atoms): from 25 s (96 k-points, spin-polarised, light settings) to 70 s (325 k-points) on 4 vCPUs, summing to 3.3 min.", "r²SCAN relaxation (21 atoms, 144 k-points, 4 steps): 11 s on 16 vCPUs (AMD EPYC).", "r²SCAN single point with band energies (21 atoms, 144 k-points, bands at 116 k-points): 60 s on 16 vCPUs (Intel Xeon).", "Together these used 33 vCPU-minutes."]}}